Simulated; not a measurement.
{"material": "amorphous SiO₂/largely crystalline HfO₂ with an oxide layer of Hg", "family": "dipole layers between amorphous silica and largely crystalline hafnia", "design": {"dopant": "Hg", "codopant": null, "share": 50}, "added_cations_1e14_per_cm2": {"Hg": 7.26}, "method": "Learned potentials made this structure. NEP89 quenched the two films, and PET-MAD relaxed them, and then, with every mass set to 25 u, melted the middle of the stack at 5000 K, held it at 3200 K for 4.5 ps, cooled it to 1400 K in 9 ps and then to 100 K, and relaxed it. r²SCAN at 500 eV (PAW, Γ point, dipole correction) then relaxed it for up to 12 steps, towards 0.12 eV/Å. Atoms tagged 0 stayed where the potentials put them, and those tagged 2 moved as one body. The undoped stacks' and crystalline oxides' values were calculated beforehand in the DFT code, with the same PAW files. A threshold shift is the vacuum step of a blank, which is the same stack with a layer of HfO₂, less this stack's.", "check_against_measurements": "This method missed its check: for six elements, differences between mean shifts were 0.32 V off, where 0.25 was allowed and predicting no change gives 0.44. That supports a large change's direction, and not its size. The other quantities are unchecked. No measured shift was compared for Hg.", "limits": "There is no silicon channel, gate metal or fixed charge, and the layer was put at the interface by hand. The potentials have no explicit long-range electrostatics. PET-MAD's energies favour large dipoles more than r²SCAN's do, so it probably exaggerates differences between layers. The slab's free faces can set its gap. The melt's height is fixed by an assumed volume for each oxide, which the added thickness mostly repeats.", "note": "This is one small glass. Its step scatters from glass to glass by 0.6 to 1.2 V, depending on the layer, so only the mean of many is a prediction. A state's shares are as the DFT code divides it among the atoms, and another division would give other shares.", "zero_of_the_shifts": "The blank only adds HfO₂ to HfO₂, which should shift nothing, yet its vacuum step lies 0.26 ± 0.05 V from that of the stack with no layer, for an unknown cause. So the zero of these shifts is unsure by about that much, and those from the blank were mostly more negative than the measured ones.", "r2SCAN": {"vacuum_step_hafnia_less_silica_eV": -1.308, "slab_gap_eV": 2.388, "highest_filled_state_shares": {"O": 0.92, "Si": 0.02, "Hf": 0.02, "Hg": 0.04}, "lowest_empty_state_shares": {"O": 0.52, "Si": 0.02, "Hf": 0.02, "Hg": 0.44}, "threshold_shift_V": -0.695, "largest_force_left_eV_per_angstrom": 0.053, "dopants": {"Hg": {"effective_coordination_number": 2.33, "oxygen_bond_angstrom": 2.064, "share_of_its_oxygens_on_Si": 0.44, "share_of_its_oxygens_on_Hf": 0.44}}, "Si_O_Si_bridges": 43, "oxygens_on_one_Si": 10, "O_O_bonds": 0}, "structure_from_the_learned_potentials": {"cell_angstrom": [10.5, 10.5, 30.0], "elements": "O O Si O Si Si Si O O O O Si O O O O O O O Si O Si O Si O Si Si O O Si O Si O O O O O Si O O Si O Si Si O O Si O O O O Si Si O O O Si O Si O O O O O O O O Si O Si Si O Hf O O Hf O Hf O O Hf O Hf O O O O O Hf Hf O O Hf O O O O Hf O O Hf O O O O O O O Hf Hf O O O O Hf O Hf O Hf Hf O O Hf Hf Hf O O Hf O O Hf O Hf O O O O Hf O Hf O O O O Hg O O O O O Hg O Hg O Hg Hg O Hg Hg Hg", "tags": "0111000110110110100101010110110110111100010001011111101100011000100111012211111112222121122112112121121111221221212222211222112122222111221121211111111111111111", "positions_angstrom": [[1.367, 3.552, 9.367], [2.1, 5.375, 14.484], [6.83, 4.898, 9.873], [2.206, 0.466, 13.658], [2.68, 0.043, 7.572], [1.785, 3.06, 7.871], [7.221, 2.867, 6.256], [4.741, 8.953, 13.289], [8.778, 9.162, 11.274], [1.906, 1.447, 7.804], [6.345, 10.123, 11.653], [3.67, 7.966, 12.589], [5.672, 4.278, 8.959], [2.775, 2.959, 13.799], [4.037, 6.413, 12.427], [3.459, 10.0, 8.918], [3.733, 4.304, 10.753], [0.466, 3.497, 6.946], [2.461, 7.602, 8.898], [9.516, 2.574, 14.244], [6.526, 1.433, 5.855], [2.521, 6.868, 14.976], [8.234, 2.994, 7.608], [7.689, 10.254, 10.802], [9.153, 5.465, 6.878], [4.76, 5.162, 11.727], [8.449, 2.761, 11.495], [6.089, 9.77, 7.089], [8.287, 1.242, 10.957], [5.495, 10.352, 12.994], [8.081, 5.749, 9.197], [10.349, 8.805, 11.095], [9.847, 3.395, 11.049], [5.876, 3.805, 6.469], [8.325, 2.868, 13.147], [0.071, 7.274, 11.481], [5.961, 5.871, 10.838], [2.264, 3.569, 10.797], [10.291, 7.312, 8.191], [7.688, 7.738, 7.667], [4.943, 3.433, 7.78], [10.271, 8.606, 19.134], [8.811, 6.591, 7.999], [9.366, 3.856, 6.726], [3.839, 0.305, 6.425], [3.551, 8.512, 11.058], [5.399, 0.698, 6.821], [2.437, 2.052, 11.381], [1.601, 4.453, 12.016], [1.403, 7.244, 16.086], [2.441, 7.88, 13.67], [6.52, 0.111, 15.847], [1.656, 4.125, 13.622], [5.242, 8.067, 8.879], [7.324, 3.689, 10.803], [5.208, 9.844, 16.462], [3.756, 8.474, 9.45], [8.5, 3.417, 5.337], [6.584, 8.789, 8.256], [6.444, 0.224, 14.217], [10.163, 1.174, 13.719], [1.533, 9.385, 7.276], [3.312, 3.668, 7.569], [7.314, 9.8, 9.305], [1.846, 1.54, 16.692], [0.505, 9.265, 9.669], [5.182, 1.82, 8.011], [0.683, 10.443, 13.565], [0.174, 3.711, 14.096], [3.003, 1.643, 12.869], [1.046, 8.33, 8.455], [0.618, 9.718, 12.164], [8.427, 9.682, 23.129], [4.929, 0.617, 24.656], [4.315, 7.031, 20.118], [10.156, 0.236, 20.123], [1.239, 9.554, 21.053], [6.242, 7.647, 20.385], [6.658, 9.176, 19.2], [5.212, 1.683, 20.991], [10.192, 3.399, 20.448], [10.174, 5.55, 22.848], [1.422, 4.43, 23.133], [3.177, 0.294, 22.844], [3.175, 5.541, 22.838], [2.504, 8.442, 18.315], [10.177, 0.299, 22.837], [8.214, 4.233, 20.93], [3.099, 5.272, 20.174], [6.677, 7.017, 24.23], [1.425, 0.616, 24.657], [1.72, 7.003, 20.36], [6.674, 0.203, 20.488], [1.422, 3.058, 24.607], [3.256, 0.222, 19.625], [9.514, 6.577, 17.592], [4.922, 3.059, 24.611], [8.442, 5.471, 18.898], [3.174, 3.015, 22.651], [8.079, 6.332, 15.043], [6.432, 3.281, 20.369], [8.424, 5.869, 24.663], [5.064, 9.395, 21.056], [2.242, 5.375, 18.25], [1.56, 4.272, 21.079], [1.026, 1.778, 20.283], [10.175, 8.272, 22.65], [6.676, 8.27, 22.646], [10.194, 7.443, 20.741], [10.176, 7.02, 24.235], [4.926, 5.868, 24.652], [8.493, 9.734, 21.047], [10.177, 3.023, 22.65], [8.948, 1.729, 20.647], [3.177, 7.014, 24.226], [3.176, 8.267, 22.642], [10.177, 1.766, 24.231], [6.678, 0.298, 22.839], [6.677, 1.764, 24.235], [3.161, 1.878, 20.611], [0.282, 9.419, 14.793], [8.427, 0.616, 24.657], [1.426, 9.681, 23.128], [3.176, 1.764, 24.235], [1.096, 7.07, 18.038], [4.997, 4.576, 20.996], [8.425, 8.311, 24.603], [3.023, 8.786, 20.19], [4.925, 8.309, 24.6], [8.428, 3.058, 24.605], [4.925, 4.426, 23.132], [6.677, 5.545, 22.841], [8.426, 4.433, 23.135], [9.569, 3.622, 18.515], [7.887, 9.738, 16.07], [10.212, 5.597, 19.939], [1.428, 8.31, 24.601], [4.927, 9.68, 23.128], [9.469, 0.763, 18.243], [8.108, 2.328, 17.622], [1.428, 5.868, 24.658], [7.044, 3.966, 18.486], [6.671, 3.019, 22.654], [6.584, 6.608, 18.556], [5.215, 6.781, 17.076], [9.094, 2.494, 15.786], [3.483, 3.351, 19.391], [6.865, 1.585, 19.132], [4.046, 6.815, 15.492], [4.502, 1.109, 12.736], [9.401, 7.794, 14.686], [5.422, 4.276, 12.899], [8.247, 8.422, 17.671], [6.659, 1.593, 16.46], [6.801, 5.358, 13.881], [10.4, 0.095, 16.524], [8.174, 6.941, 20.475], [3.553, 0.444, 16.723], [1.991, 3.443, 17.406], [9.99, 5.399, 11.206]]}, "structure_after_r2SCAN": {"cell_angstrom": [10.5, 10.5, 30.0], "elements": "O O Si O Si Si Si O O O O Si O O O O O O O Si O Si O Si O Si Si O O Si O Si O O O O O Si O O Si O Si Si O O Si O O O O Si Si O O O Si O Si O O O O O O O O Si O Si Si O Hf O O Hf O Hf O O Hf O Hf O O O O O Hf Hf O O Hf O O O O Hf O O Hf O O O O O O O Hf Hf O O O O Hf O Hf O Hf Hf O O Hf Hf Hf O O Hf O O Hf O Hf O O O O Hf O Hf O O O O Hg O O O O O Hg O Hg O Hg Hg O Hg Hg Hg", "tags": "0111000110110110100101010110110110111100010001011111101100011000100111012211111112222121122112112121121111221221212222211222112122222111221121211111111111111111", "positions_angstrom": [[1.367, 3.552, 9.367], [2.129, 5.373, 14.476], [6.838, 4.889, 9.87], [2.18, 0.458, 13.663], [2.68, 0.043, 7.572], [1.785, 3.06, 7.871], [7.221, 2.867, 6.256], [4.759, 8.926, 13.273], [8.769, 9.13, 11.259], [1.906, 1.447, 7.804], [6.357, 10.141, 11.657], [3.677, 7.949, 12.578], [5.672, 4.278, 8.959], [2.776, 2.949, 13.787], [4.04, 6.397, 12.401], [3.459, 10.0, 8.918], [3.739, 4.273, 10.737], [0.466, 3.497, 6.946], [2.461, 7.602, 8.898], [9.52, 2.592, 14.222], [6.526, 1.433, 5.855], [2.512, 6.879, 14.963], [8.234, 2.994, 7.608], [7.697, 10.248, 10.801], [9.153, 5.465, 6.878], [4.757, 5.141, 11.71], [8.462, 2.752, 11.48], [6.089, 9.77, 7.089], [8.323, 1.228, 10.949], [5.484, 10.345, 12.986], [8.081, 5.749, 9.197], [10.344, 8.802, 11.089], [9.86, 3.406, 11.047], [5.876, 3.805, 6.469], [8.329, 2.878, 13.122], [0.091, 7.273, 11.476], [5.972, 5.852, 10.842], [2.261, 3.559, 10.795], [10.291, 7.312, 8.191], [7.688, 7.738, 7.667], [4.943, 3.433, 7.78], [10.31, 8.588, 19.066], [8.811, 6.591, 7.999], [9.366, 3.856, 6.726], [3.839, 0.305, 6.425], [3.554, 8.512, 11.053], [5.399, 0.698, 6.821], [2.405, 2.04, 11.38], [1.619, 4.463, 12.006], [1.371, 7.236, 16.05], [2.433, 7.869, 13.637], [6.508, 0.121, 15.837], [1.672, 4.128, 13.614], [5.242, 8.067, 8.879], [7.337, 3.666, 10.774], [5.215, 9.84, 16.461], [3.756, 8.474, 9.45], [8.5, 3.417, 5.337], [6.584, 8.789, 8.256], [6.408, 0.251, 14.213], [10.152, 1.183, 13.702], [1.533, 9.385, 7.276], [3.312, 3.668, 7.569], [7.314, 9.8, 9.305], [1.838, 1.517, 16.741], [0.505, 9.265, 9.669], [5.182, 1.82, 8.011], [0.659, 10.445, 13.549], [0.18, 3.724, 14.061], [2.98, 1.625, 12.865], [1.046, 8.33, 8.455], [0.595, 9.742, 12.139], [8.48, 9.698, 23.062], [4.982, 0.634, 24.589], [4.353, 7.032, 20.039], [10.215, 0.247, 20.062], [1.284, 9.563, 20.984], [6.286, 7.638, 20.321], [6.737, 9.157, 19.139], [5.261, 1.673, 20.952], [10.248, 3.41, 20.377], [10.227, 5.566, 22.78], [1.475, 4.447, 23.066], [3.23, 0.31, 22.777], [3.228, 5.558, 22.771], [2.522, 8.423, 18.255], [10.23, 0.316, 22.769], [8.284, 4.252, 20.865], [3.148, 5.28, 20.114], [6.73, 7.034, 24.162], [1.478, 0.632, 24.59], [1.772, 7.011, 20.31], [6.728, 0.185, 20.416], [1.475, 3.075, 24.54], [3.308, 0.226, 19.557], [9.499, 6.567, 17.509], [4.975, 3.076, 24.544], [8.471, 5.469, 18.855], [3.227, 3.032, 22.584], [8.14, 6.252, 14.964], [6.483, 3.27, 20.334], [8.477, 5.886, 24.596], [5.117, 9.384, 20.983], [2.29, 5.366, 18.199], [1.602, 4.294, 21.014], [1.077, 1.789, 20.232], [10.228, 8.289, 22.583], [6.729, 8.287, 22.579], [10.226, 7.459, 20.688], [10.229, 7.036, 24.168], [4.979, 5.885, 24.585], [8.56, 9.739, 20.983], [10.23, 3.04, 22.582], [9.004, 1.742, 20.575], [3.23, 7.031, 24.159], [3.229, 8.284, 22.575], [10.23, 1.783, 24.164], [6.731, 0.315, 22.772], [6.73, 1.781, 24.167], [3.218, 1.872, 20.556], [0.24, 9.403, 14.75], [8.48, 0.633, 24.59], [1.479, 9.698, 23.061], [3.229, 1.781, 24.168], [1.104, 7.046, 18.02], [5.063, 4.587, 20.936], [8.478, 8.328, 24.535], [3.067, 8.782, 20.116], [4.978, 8.326, 24.533], [8.481, 3.074, 24.538], [4.978, 4.443, 23.065], [6.73, 5.562, 22.774], [8.479, 4.45, 23.067], [9.608, 3.63, 18.458], [7.878, 9.748, 16.02], [10.29, 5.641, 19.808], [1.481, 8.326, 24.534], [4.98, 9.697, 23.061], [9.515, 0.766, 18.189], [8.138, 2.328, 17.593], [1.481, 5.885, 24.591], [7.084, 3.959, 18.448], [6.724, 3.036, 22.586], [6.595, 6.587, 18.512], [5.207, 6.788, 17.058], [9.091, 2.525, 15.755], [3.544, 3.343, 19.34], [6.901, 1.58, 19.091], [4.034, 6.881, 15.477], [4.466, 1.074, 12.706], [9.412, 7.751, 14.635], [5.406, 4.245, 12.881], [8.274, 8.367, 17.527], [6.666, 1.595, 16.453], [6.815, 5.318, 13.829], [10.389, 0.035, 16.486], [8.22, 6.938, 20.431], [3.558, 0.443, 16.755], [2.023, 3.431, 17.384], [9.997, 5.402, 11.231]]}, "run_times": ["melt and quench of 2 cells with the learned potential PET-MAD, 64 runs (160 atoms): 2,447 to 7,797 s each on 4 vCPUs (AMD EPYC, Intel Xeon).", "r²SCAN relaxation, 121 runs (160 atoms): 114 to 1,939 s each on 16 vCPUs (AMD EPYC, Intel Xeon).", "HSE06 single point, 3 runs (160 atoms): 553 to 1,151 s each on 16 vCPUs (AMD EPYC, Intel Xeon)."]}